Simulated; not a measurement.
{"formula": "InSbTe3", "space_group": "P2_1/m", "property": "Seebeck coefficient against doping and temperature", "of": {"carriers": "electrons"}, "method": {"name": "Boltzmann equation at a constant relaxation time, on r²SCAN's bands with spin–orbit coupling and without rVV10", "program": "The DFT code and BoltzTraP2 26.3.1", "known_error": "In our tests on six undoped semimetals at 300 K, it had the wrong sign in four, and missed the measured coefficients by 9 to 177 μV/K. In later tests with the DFT code on ScAs and WSi₂, whose bands overlap by over 1 eV, it had the right signs, and missed their small coefficients by up to 7 μV/K. Our only test on a doped crystal whose bands overlap by over 0.1 eV in r²SCAN was Cu₃SbSe₄, which is really a semiconductor, and there it missed measured coefficients by up to 340 μV/K. Our checks add no k-points between the lines that a note describes, so a value can occasionally be off by several times what they show, above all where many bands cross near an edge, as in a supercell."}, "notes": ["Each mass is that of one parabolic band with as many electrons and the same conductivity or Seebeck coefficient. Those are of the electrons alone, and count the undoped crystal's own among them.", "The values without an axis are for grains of all orientations side by side. In so low a symmetry the axes are the conductivity's principal ones, which are found anew at each doping and temperature.", "While one sign of carrier conducts, the coefficient depends on how the relaxation time changes with energy, and not on its length. The second set of values has scattering in proportion to the density of states, which in doped crystals missed measurements by more, nearly always falling short, and sometimes had the wrong sign. Among undoped semimetals it had the measured sign in CoSi, NbP, NbAs, TaAs and ScAs, but on r²SCAN's bands not in Fe₂VAl.", "Doping only moves the Fermi level in the static crystal's bands, which is crude at 10²¹ per cm³. Phonon drag and polarons are left out, and whether the crystal can be so doped or so heated isn't calculated."], "caution": "Some of these results are doubtful; see the notes after them.", "values": {"net_doping_per_cm3": [1e+18, 1e+19, 1e+20, 1e+21], "seebeck_coefficient_microvolt_per_K": {"300 K": [0, -5, -52, -30], "600 K": [-29, -33, -65, -57], "900 K": [-49, -51, -70, -76]}, "seebeck_coefficient_with_scattering_by_density_of_states_microvolt_per_K": {"300 K": [-37, -40, -52, -3], "600 K": [-63, -63, -64, -9], "900 K": [-66, -66, -66, -19]}, "seebeck_coefficient_by_axis_microvolt_per_K": {"best conducting": {"300 K": [1, -5, -55, -31], "600 K": [-31, -34, -79, -58], "900 K": [-40, -42, -92, -78]}, "second": {"300 K": [-8, -13, -55, -25], "600 K": [-43, -47, -63, -49], "900 K": [-73, -75, -60, -66]}, "third": {"300 K": [16, 13, -35, -36], "600 K": [0, -3, -40, -69], "900 K": [-23, -25, -47, -90]}}, "conductivity_over_relaxation_time_1e18_per_ohm_m_s": {"300 K": [12, 12, 14, 83], "600 K": [18, 18, 20, 80], "900 K": [27, 27, 29, 75]}, "conductivity_over_relaxation_time_by_axis_1e18_per_ohm_m_s": {"best conducting": {"300 K": [14, 14, 17, 110], "600 K": [22, 22, 25, 100], "900 K": [32, 32, 34, 97]}, "second": {"300 K": [14, 14, 17, 89], "600 K": [22, 22, 25, 85], "900 K": [31, 31, 34, 80]}, "third": {"300 K": [6.5, 6.5, 6.8, 52], "600 K": [11, 11, 12, 51], "900 K": [18, 18, 18, 49]}}, "undoped_seebeck_coefficient_microvolt_per_K": {"300 K": 1, "600 K": -29, "900 K": -49}, "undoped_seebeck_coefficient_with_scattering_by_density_of_states_microvolt_per_K": {"300 K": -37, "600 K": -63, "900 K": -66}, "undoped_seebeck_coefficient_by_axis_microvolt_per_K": {"best conducting": {"300 K": 2, "600 K": -30, "900 K": -40}, "second": {"300 K": -8, "600 K": -42, "900 K": -73}, "third": {"300 K": 17, "600 K": 0, "900 K": -23}}, "undoped_conductivity_over_relaxation_time_1e18_per_ohm_m_s": {"300 K": 12, "600 K": 18, "900 K": 27}, "undoped_conductivity_over_relaxation_time_by_axis_1e18_per_ohm_m_s": {"best conducting": {"300 K": 14, "600 K": 22, "900 K": 32}, "second": {"300 K": 14, "600 K": 22, "900 K": 31}, "third": {"300 K": 6.5, "600 K": 11, "900 K": 18}}, "undoped_carriers_of_each_sign_per_cm3": {"300 K": 6.4e+19, "600 K": 1.2e+20, "900 K": 2e+20}, "fermi_level_above_the_conduction_band_bottom_eV": {"300 K": [0.14, 0.14, 0.18, 0.45], "600 K": [0.15, 0.16, 0.19, 0.44], "900 K": [0.17, 0.17, 0.2, 0.42]}, "conductivity_mass_in_electron_masses": {"300 K": [0.25, 0.26, 0.28, 0.34], "600 K": [0.28, 0.28, 0.29, 0.35], "900 K": [0.31, 0.31, 0.31, 0.38]}, "seebeck_mass_in_electron_masses": {"300 K": [0.59, 0.6, 0.76, 1.0], "600 K": [0.78, 0.78, 0.83, 0.98], "900 K": [0.86, 0.87, 0.88, 0.93]}, "highest_power_factor_over_relaxation_time_1e10_W_per_m_K2_s": {"300 K": 10, "600 K": 30, "900 K": 46}, "doping_at_that_power_factor_per_cm3": {"300 K": 3e+20, "600 K": 5e+20, "900 K": 7e+20}, "seebeck_coefficient_at_that_power_factor_microvolt_per_K": {"300 K": -58, "600 K": -78, "900 K": -87}, "overlap_of_these_bands_eV": 0.18}, "structure": {"cell": {"a": 7.307, "b": 4.265, "c": 10.374, "beta": 89.34}, "sites": [["In", "2e", 0.0833, 0.25, 0.1871], ["Sb", "2e", 0.4122, 0.25, 0.8083], ["Te", "2e", 0.0808, 0.25, 0.6554], ["Te", "2e", 0.4186, 0.25, 0.3479], ["Te", "2e", 0.7631, 0.25, -0.0044]], "relaxed_in": "r²SCAN+rVV10", "starting_structure": "a calculated one from the Alexandria database"}, "ground_state": {"method": "r²SCAN+rVV10", "program": "dft", "energy_above_hull_meV_per_atom": 13, "magnetic_order": "none"}, "notes_on_the_results": {"notes": ["The undoped crystal's own electrons and holes change the coefficient by 10 μV/K or more up to 10²⁰ per cm³ at 300 K, up to 10²⁰ at 600 K and up to 10²⁰ at 900 K, and the second set's often at heavier doping and lower temperature too. Those values hang on the overlap, and on giving electrons and holes the same relaxation time. r²SCAN can close a real gap.", "The bands have an overlap of 0.18 eV, against an overlap of 0.16 eV without spin–orbit coupling. A narrow gap or an overlap can change much with the method, and these results with it.", "Within 0.3 eV of their bottom, the conduction bands have minima at a point near k = (0.4, 0, −0.17) (2 valleys), at the zone-boundary point k = (0.5, 0.5, 0.5) (one valley, shared by 2 bands, 0.14 eV higher) and at a point near k = (0.21, 0.23, 0.11) (4 valleys, 0.19 eV higher). Here k is in the reciprocal axes of the conventional cell. Valleys with a barrier of under 15 meV between them count as one. Where two bands cross, the interpolation can make the crossing look like a valley.", "The sums count the calculated bands' states within 1.2 eV of the band edges, with BoltzTraP2's limit on the Fermi function's argument (fd._FD_XMAX) set to 60. For the second set, our script finds the mean squared velocity at each energy in bins of 0.005 meV, on up to eight randomly shifted k-meshes.", "BoltzTraP2 interpolated the bands from 2,187 k-points that symmetry leaves distinct, and misses further points near the edges by about 1 meV. The crystal's lattice planes lie up to 10.4 Å apart, so each k-point near a band edge was put on a line of 12 across the zone, at right angles to those planes. As a check, the sums were repeated with lines of half as many, and with a Fourier series that is smoother from one line to the next, and on a coarser mesh of the interpolated bands, each time with other random shifts. That changes the given tables of Seebeck coefficients and conductivities by 1% or less, with a coefficient's size taken as at least 86 μV/K and at most 500.", "If the real crystal has a gap, even HSE06 may leave it too narrow or closed, since the structure was relaxed without one, which can move the bonds that set it.", "The undoped values hang on the overlap, and the coefficient above all on the assumption that electrons and holes have the same relaxation time. At 300 K the two sets disagree even in its sign, so the bands alone don't settle it.", "The highest power factor is sought among the dopings of 10¹⁷ to 10²¹ per cm³ that give the coefficient the carriers' own sign, and leave the Fermi level within 0.5 eV of the overlap. At 300, 600 and 900 K its coefficient is under 100 μV/K in size, so the carriers' own conduction of heat would leave a poor thermoelectric.", "The remaining notes are on the crystal's structure and ground state.", "The crystal's relaxation moved far from the starting structure.", "The ground state's bands, in r²SCAN+rVV10, touch or overlap only slightly, and that functional can close a real gap."]}, "run_times": {"this_property": ["r²SCAN single point, 2 runs (10 atoms): 8 s (36 k-points) and 20 s (120 k-points) on 4 vCPUs (AMD EPYC).", "r²SCAN single point (10 atoms, 280 k-points): 7 s on 16 vCPUs (AMD EPYC).", "r²SCAN single point with band energies, 3 runs (10 atoms, 144 k-points): from 10 s (bands at 19 k-points) to 17 s (bands at 222 k-points) on 16 vCPUs (AMD EPYC), summing to 38 s.", "r²SCAN+SOC single point with band energies, 6 runs (10 atoms, 168 k-points): from 32 s (bands at 39 k-points) to 81 s (bands at 131 k-points) on 16 vCPUs (AMD EPYC), summing to 6.8 min.", "r²SCAN+SOC single point with band energies, 6 runs (10 atoms, 168 k-points): from 2.0 min to 6.1 min (both of those: bands at 240 k-points) on 16 vCPUs (Intel Xeon), summing to 22 min.", "BoltzTraP2, band interpolation and Boltzmann transport, 4 runs (10 atoms, 9 bands): from 51 s to 2.1 min (both of those: 2,187 irreducible k-points) on 4 vCPUs (AMD EPYC), summing to 5.8 min.", "BoltzTraP2, band interpolation and search for valleys (10 atoms, 9 bands, 756 irreducible k-points): 14 s on 4 vCPUs (AMD EPYC).", "Together these used 8.2 vCPU-hours."]}}